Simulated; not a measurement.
{"formula": "TaV(PO4)3", "space_group": "R3c", "property": "electric field gradients and quadrupole couplings", "method": {"name": "r²SCAN+U (U = 1 eV on V)", "program": "dft", "known_error": "In our tests on 74 crystals, none a known magnet or with a U, 83 quadrupole couplings lay typically 10% from the measured ones, but small ones can be far off, and in four salts with nearly degenerate d orbitals Fe's Mössbauer splittings were mostly 1.6 to 3 times too large."}, "notes": ["The gradients are for atoms at rest. Vzz is the tensor's principal value of largest size. A coupling is the size of eQVzz/h, for the isotope's tabulated quadrupole moment Q (Stone, IAEA, INDC(NDS)-0833, 2021). A site's number counts its element's sites in the structure's order.", "Spin–orbit coupling is left out, which can move the gradients at and beside Ta. In our tests it moved some heavy elements' by next to nothing, and Bi's in Bi₂Se₃ by over half.", "The gradients are those of the magnetic state, whose order, uneven filling of the orbitals or slight distortion can give a site a gradient or an asymmetry that the structure's symmetry forbids. Where it makes a site's atoms differ, the largest is given. An NQR line leaves out the hyperfine field of that order, which would split it.", "The remaining notes are on the crystal's structure and ground state.", "r²SCAN+U can choose the wrong magnetic order, or give one to a crystal that really has none.", "A U can give moments to a compound with one d electron that really has none, as it does the metal SrVO₃, and VO₂, whose ions really pair."], "caution": "The crystal's structure or ground state is in some doubt; see the notes after the results.", "structure": {"cell": {"a": 8.6, "c": 21.62}, "sites": [["Ta", "6a", 0, 0, -0.0014], ["V", "6a", 0, 0, 0.2181], ["P", "18b", 0.0561, 0.3777, 0.2775], ["O", "18b", 0.0201, 0.1931, 0.5531], ["O", "18b", 0.0357, 0.1933, 0.27], ["O", "18b", 0.1565, 0.4661, 0.6166], ["O", "18b", 0.1657, 0.467, 0.335]], "relaxed_in": "r²SCAN+U (U = 1 eV on V)", "starting_structure": "a guess, made by putting other elements into another crystal's structure, and relaxing or resizing it with learned potentials"}, "values": {"sites": {"Ta": {"Vzz_1e21_V_per_m2": 7.43, "asymmetry": 0.0, "isotope": "181Ta", "quadrupole_coupling_size_MHz": 570, "highest_NQR_line_MHz": 122}, "V": {"Vzz_1e21_V_per_m2": -11.1, "asymmetry": 0.0, "Vzz_axis": "along c", "isotope": "51V", "quadrupole_coupling_size_MHz": 14.0, "highest_NQR_line_MHz": 3.0}, "P": {"Vzz_1e21_V_per_m2": -2.09, "asymmetry": 0.25}, "O1": {"Vzz_1e21_V_per_m2": 9.89, "asymmetry": 0.05, "isotope": "17O", "quadrupole_coupling_size_MHz": 6.12, "highest_NQR_line_MHz": 1.84}, "O2": {"Vzz_1e21_V_per_m2": 10.1, "asymmetry": 0.07, "isotope": "17O", "quadrupole_coupling_size_MHz": 6.22, "highest_NQR_line_MHz": 1.86}, "O3": {"Vzz_1e21_V_per_m2": 9.57, "asymmetry": 0.05, "isotope": "17O", "quadrupole_coupling_size_MHz": 5.92, "highest_NQR_line_MHz": 1.78}, "O4": {"Vzz_1e21_V_per_m2": 10.4, "asymmetry": 0.13, "isotope": "17O", "quadrupole_coupling_size_MHz": 6.45, "highest_NQR_line_MHz": 1.93}}}, "ground_state": {"method": "r²SCAN+U", "program": "dft", "energy_above_hull_meV_per_atom": 0, "magnetic_order": "ferromagnetic", "kind_of_order_is_decided_in_this_method": false}, "notes_on_the_results": {"notes": ["By Löwdin's projections, V's d orbitals hold 3.02 electrons, and dxy + dx²−y² − (dxz + dyz)/2 − dz² is −0.61, with z along the axis of Vzz. These counts move charge from anions to cations, so they compare only between sites with like neighbours, and to about 0.03 electron. A positive imbalance makes Vzz more positive, but uneven p orbitals, which aren't counted, often outweigh it.", "The remaining notes are on the crystal's structure and ground state.", "The magnetic order is undecided, since the lowest states are too close to rank with confidence.", "The gap depends on the order: in r²SCAN+U and on the same k-points, another state, with opposed spins and no net moment, has a gap that is 0.15 eV wider.", "The electrons with a U may settle in several states, and this is the lowest that a search found in this cell."]}, "run_times": {"this_property": ["r²SCAN+U single point with electric field gradients (34 atoms, 108 k-points, spin-polarised): 58 s on 16 vCPUs (AMD EPYC).", "r²SCAN+U single point (34 atoms, 108 k-points, spin-polarised): 60 s on 16 vCPUs (AMD EPYC).", "Together these used 31 vCPU-minutes."]}}